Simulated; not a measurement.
{"formula": "AgInTeS", "space_group": "Cc", "property": "point defect", "of": {"defect": "Mg on In's site"}, "method": {"name": "HSE06 supercell at one k-point, with the atoms held where r²SCAN+rVV10 left them after a search in PBEsol, and corrected for its size", "program": "VASP 6.6.1, with our DFT code for the band gap and the permittivities, and pydefect 0.10.1 for the correction"}, "notes": ["Charges from +1 to −1 were calculated, in a supercell of 48 atoms whose images lie 11.4 Å apart. There, at one mean-value k-point, away from Γ, VASP relaxed ten defect structures with PBEsol, and then, with r²SCAN+rVV10, the best at each charge that the defect held. A relaxation stops, often at its first step in the second functional, once it is predicted to gain under 4 meV more in the first or 8 meV in the second, and that gain is counted. One that runs out of steps may have up to 50 meV left. The size correction (after Kumagai and Oba) uses a static permittivity of 10.8 to 12.1 by axis.", "Only the nearest neighbours are listed, so longer bonds may be left out.", "The remaining notes are on the crystal's structure and ground state.", "r²SCAN+rVV10 puts Cu's and Ag's filled d levels too high, so such a compound's gap is typically 0.6 to 1.1 eV too narrow, and can close."], "caution": "Some of these results are doubtful; see the notes after them.", "structure": {"cell": {"a": 8.691, "b": 8.729, "c": 7.32, "beta": 124.99}, "sites": [["Ag", "4a", 0, 0.1568, 0], ["In", "4a", 0.0345, 0.3861, 0.5001], ["Te", "4a", 0.1433, 0.1172, 0.7469], ["S", "4a", 0.1464, 0.3856, 0.2531]], "relaxed_in": "r²SCAN+rVV10", "starting_structure": "a calculated one from the Open Quantum Materials Database"}, "values": {"host_band_gap_eV": 1.15, "stable_charges": [0, -1], "transition_levels": [{"charges": "0/-1", "above_valence_band_eV": null, "below_conduction_band_eV": null}]}, "ground_state": {"method": "r²SCAN+rVV10", "program": "our DFT code", "energy_above_hull_meV_per_atom": 34, "magnetic_order": "none"}, "repeats": [{"of": "the study of a defect in HSE06", "report": ["Where the record gives no value, any figure that this repeat has for it isn't a value either.", "Our DFT code repeated one HSE06 run for each charge that counts, on the structure that was picked from VASP's runs, with its own PAW files. Counting from the valence-band top, it has (0/−1) at 0.07 eV (0.07 eV). VASP's values are in brackets. The gap, the step from the supercell's k-point to the true valence-band top and the permittivity weren't repeated. Our DFT code's orbitals weren't examined, so VASP's runs decide which states count.", "VASP finds no donor level, and the states that our DFT code repeated give none."], "run_times": {"this_calculation": ["Our DFT code, HSE06 single point, 3 runs (48 atoms, 1 k-point): from 81 s (charged cell) to 3.8 min (spin-polarised) on 16 vCPUs (Intel Xeon), summing to 6.8 min.", "pydefect, finite-size charge corrections: 2 s on 4 vCPUs (AMD EPYC).", "Our DFT code, r²SCAN+rVV10 single point with band energies (8 atoms, 80 k-points, bands at 26 k-points): 20 s on 4 vCPUs (Intel Xeon).", "Together these used 1.8 vCPU-hours."]}}], "notes_on_the_results": {"notes": ["VASP then ran HSE06 on two of the defect's structures and on the perfect cell, with the atoms held. Those are the states that were stable in r²SCAN or might become so, and the hybrid hasn't tested any other charge. The valence-band top is the perfect cell's highest level, moved by r²SCAN's step from its k-point to the true top, and the gap of 1.2 eV is HSE06's by our DFT code. These values leave out spin–orbit coupling, which narrows the ground state's gap by 0.05 eV.", "A carrier is widely spread in the hybrid. In so small a cell its exchange with itself and the size correction then make its level too deep, so that isn't settled. In our tests such acceptors came out 0.15 to 0.35 eV deeper than measured.", "As the Fermi level rises through the gap, the defect's charge goes from 0 to −1. (0/−1) isn't settled, and came out 0.07 eV above the valence-band top and 1.08 eV below the conduction-band bottom. No positive state was found to be stable in the gap.", "Counting from the valence-band top, the study from r²SCAN+rVV10's energies, in the same gap, has (0/−1) shallow, about 0.04 eV from the valence-band top by a hydrogen-like model.", "At a charge of −1, it has 2 S at 2.41 Å and 2 Te at 2.78 Å, where In had 2 S at 2.50 Å and 2 Te at 2.78 Å. At a charge of 0, with one unpaired electron and 35% of the atoms' spin on three Te, it has 2 S at 2.41 Å and 2 Te at 2.80 Å, where In had 2 S at 2.50 Å and 2 Te at 2.78 Å.", "At a charge of 0 a carrier has a wide orbital, which in so small a cell gains up to 0.10 eV too much by exchange with itself, so it may be bound that much less."], "on_the_method": {"known_error": "Only two deep acceptors' levels were checked, which were 0.06 and 0.13 eV deeper than measured."}}, "run_times": {"this_property": ["Our DFT code, r²SCAN single point, 2 runs (8 atoms): 7 s (45 k-points) and 15 s (180 k-points) on 4 vCPUs (AMD EPYC).", "Our DFT code, r²SCAN single point with band energies (8 atoms, 5×5×5 k-mesh, bands at 171 k-points): 21 s on 16 vCPUs (AMD EPYC).", "Our DFT code, r²SCAN single point with band energies (8 atoms, 5×5×5 k-mesh, bands at 5 k-points): 23 s on 4 vCPUs (AMD EPYC).", "Our DFT code, HSE06 single point with band energies (8 atoms, 75 k-points, bands at 1 k-point): 2.2 min on 16 vCPUs (AMD EPYC).", "Our DFT code, HSE06 single point (8 atoms, 75 k-points): 1.8 min on 16 vCPUs (AMD EPYC).", "Our DFT code, r²SCAN single point with band energies (8 atoms, 80 k-points, bands at 4 k-points): 12 s on 4 vCPUs (AMD EPYC).", "Our DFT code, r²SCAN DFPT Γ-point phonons, permittivity and Born charges with their ground state (8 atoms, 180 k-points, further k-points of its own for the field's response): 2.6 min on 16 vCPUs (AMD EPYC).", "pydefect, finite-size charge corrections, 10 runs: 2 s each on 4 vCPUs, summing to 20 s.", "Its runs, timed or not, include those on the perfect crystal, and the semilocal search for the defect's structures."]}}